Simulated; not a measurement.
{"fragment": "O2", "formula": "O2", "covered_by": "O*, 12 in the cell, or 11.9 a nm²", "face": "Rh(111)", "about": "Part of a network of reactions for the thermal atomic layer deposition of Rh on itself. The slab was cut from the crystal at rev-vdW-DF2's lattice (a = 3.811 Å), and is 6.6 Å thick, with its lowest 50% of atoms held. In rev-vdW-DF2's tests of this slab with Cl, CO and an adatom, a finer k-mesh than the energies' moved an energy of adsorption by up to 0.01 eV (0.6%), a wider cell (where the site was the same) by 0.04 eV (2.1%), and more held layers by 0.06 eV (3.0%), where the percentages are of those energies' mean size. The clean slab has no moment in rev-vdW-DF2, but r²SCAN+rVV10 has a magnetic state that is 3 meV an atom lower, which isn't used.", "method": "Plane-wave PAW DFT in our DFT code. rev-vdW-DF2 made the structures and vibrations, from starts that learned potentials proposed, and r²SCAN+rVV10, optB88-vdW and RPBE are single points on those structures. optB88-vdW is close kin to rev-vdW-DF2, so their agreement shows little. RPBE has no dispersion, so it binds large fragments too weakly, to the slab and to each other. A star marks what is adsorbed. Energies are electronic, with no zero-point energy unless they say so. PET-MAD ran with D3 dispersion. The slab is Rh64, with its lowest 32 atoms held, in a cell of 1.01 nm² by 25 Å, with a dipole correction. Its k-mesh is 2×2 shifted for structures and 3×3 shifted for energies, which are extrapolated from a Gaussian smearing of 0.2 eV. Each energy had a search for lower electronic states. rev-vdW-DF2's also tested for a magnet, and the other methods have spin only where it found one. In a bond or a structure the slab's atoms are marked (s) and the layer's (l), and z is from the slab's highest atom under the layer alone. Atoms count as bonded within 1.22 times the sum of their covalent radii plus 0.1 Å, and hollows of different stacking aren't told apart. Wavenumbers are with the slab held still, so by the reduced mass the stretch of a bond to one of its atoms is too low, by up to about half where that atom is much the lighter. The layer is held still too, so the stretch of a heavy atom's bond to one of its light atoms can be several times too low. The layer's copies are spectators, and whatever the equation names is added to them. Every structure has that same count, which stay whole on the slab but are arranged anew, and its energy is taken against the layer alone, as its own search arranged it, which needn't be the lowest way. What is added can squeeze the spectators into the rest of a small cell, which can cost more than on a wide face at this coverage. Only a metal atom that is added, bare or in a complex, may bond to spectators, and not if one of its ligands is their like. Any other bond to one counts as another species, and so as another step. Whether such a layer would form, or last at a process's temperature, isn't tested here.", "the_layer_alone_in_rev-vdW-DF2": {"copies_by_their_bonds": {"O to 3 Rh": 12}}, "known_errors": ["Against 9 binding energies of H, O and small molecules on Ru, Rh and Ir, derived from measurements, the mean absolute error was 0.33 eV (29% of the mean size) in rev-vdW-DF2, 0.49 (43%) in r²SCAN+rVV10, 0.33 (29%) in optB88-vdW and 0.29 (25%) in RPBE. In rev-vdW-DF2, all of them were too strong. RPBE's error is mostly that of NH₃ and two alkanes, which it binds too weakly or not at all. In rev-vdW-DF2, 7 differences between them of over 0.2 eV (0.61 on average) were 25% off, and 100% had the right sign. So rev-vdW-DF2 missed our pass mark (0.2 eV and 25%, with differences under 50% off and 85% right in sign). Trends between faces are barely tested. No measured case had a halogen, a precursor or a large ligand, or was on Mo or a compound.", "That check is of clean faces. Among spectators only two values were checked, water's binding among O on Ru and CO's barrier to burning among O on Rh (with 0.44 of a layer, against the measured 0.5), and the mean absolute error was 0.18 eV (20% of the mean size) in rev-vdW-DF2, 0.33 (37%) in r²SCAN+rVV10, 0.18 (21%) in optB88-vdW and 0.27 (30%) in RPBE. These are too few for a pass.", "A lower arrangement may exist. A fragment that is no step's reactant has seldom had such a start.", "Of 161 random states and tops on covered faces, a search twice as long from another seed found one lower by over 0.1 eV for 29 (18%), by 1.12 eV at most, and only a higher one for 25. It found one for 1 of the 2 that had none.", "In 14 random cases with no spin in the narrower cells, VASP's r²SCAN+rVV10 gave the saddles' heights over their two ends within 0.008 eV of this program's on average (1.0% of their mean size), and 0.04 eV at worst."], "search": "The learned potential PET-MAD relaxed 56 starts, and then 32 changes to the lowest. The starts brought the free molecule down onto the layer or into a hole in it, or took its poses from the clean face, so a lower form may lie behind a barrier. Another learned potential relaxed the lowest again. DFT relaxed 4 of the proposed structures.", "reaction": "O2(g) → O2*", "its_energy_eV": {"covered": {"rev-vdW-DF2": -0.33, "r²SCAN+rVV10": -0.44, "optB88-vdW": -0.35, "RPBE": 0.55, "range": "0.99 eV, 237% of their mean size (0.11 eV without RPBE)", "signs": "differ, but only by RPBE's"}, "clean": {"rev-vdW-DF2": -1.7, "r²SCAN+rVV10": -1.71, "optB88-vdW": -1.73, "RPBE": -0.92}}, "rise_from_the_clean_face_eV": {"rev-vdW-DF2": 1.37, "r²SCAN+rVV10": 1.27, "optB88-vdW": 1.38, "RPBE": 1.47, "range": "0.20 eV, 15% of their mean size (0.11 eV without RPBE)", "signs": "agree"}, "in_rev-vdW-DF2": {"bonded": "O to 2 Rh; O to 1 Rh", "bonded_on_the_clean_face": "O to 2 Rh; O to 1 Rh", "bonds_to_the_slab_Å": {"O1–Rh(s)": [2.13, 2.14], "O2–Rh(s)": [1.99]}, "own_bonds_Å": {"O1–O2": 1.38}, "bader_charge_e": -0.59, "bader_charges_e": {"O1": -0.31, "O2": -0.29}, "work_function_eV": {"the_layer_alone": 6.73, "with_it": 6.74}, "wavenumbers_cm-1": "178 207 313 386 487 830", "to_the_nearest_spectators_Å": ["O1–O(l) 2.86", "O1–O(l) 2.86", "O2–O(l) 3.27"], "structure_Å": "O1 0.00 0.00 1.59; O2 0.00 1.37 1.74; Rh(s) 1.26 -0.36 -0.11; Rh(s) -1.25 -0.37 -0.11; Rh(s) 0.01 1.92 -0.17; O(l) 2.58 -1.14 1.12; O(l) -2.58 -1.14 1.11; O(l) -2.52 3.36 1.16"}, "doubts": ["Some of these results are doubtful; see the notes after them."], "notes_on_the_results": {"doubts": ["In rev-vdW-DF2 1 of 3 starts of O2* on the clean face didn't stay as they were. The lowest of those became 2 O*, 2.59 eV below the given state, which may be short-lived."]}, "run_times": ["a search for a fragment's layers with the learned potential PET-MAD (84 atoms): 712 s on 16 vCPUs (AMD EPYC).", "anneals by molecular dynamics, and relaxations with a learned potential, and not DFT (76 atoms): 110 s on one shared H100.", "relaxations with a learned potential, and not DFT, 2 runs (76 to 78 atoms): 1 s each on one shared H100.", "rev-vdW-DF2 relaxation of a slab in our DFT code, 8 runs (76 to 78 atoms): 27 to 329 s each on 16 vCPUs (AMD EPYC, Intel Xeon).", "rev-vdW-DF2 single point on a slab in our DFT code, with a search for lower electronic states, 5 runs (76 to 78 atoms): 28 to 337 s each on 16 vCPUs (AMD EPYC).", "a search for a fragment's poses with the learned potential PET-MAD (66 atoms): 126 s on 16 vCPUs (AMD EPYC).", "a search for a fragment's poses among spectators with the learned potential PET-MAD, 2 runs (78 atoms): 86 to 112 s each on 16 vCPUs (AMD EPYC).", "r²SCAN+rVV10 single point on a slab in our DFT code, with a search for lower electronic states, 2 runs (76 to 78 atoms): 131 to 192 s each on 16 vCPUs (AMD EPYC).", "optB88-vdW single point on a slab in our DFT code, with a search for lower electronic states, 2 runs (76 to 78 atoms): 63 to 79 s each on 16 vCPUs (AMD EPYC, Intel Xeon).", "RPBE single point on a slab in our DFT code, with a search for lower electronic states, 2 runs (76 to 78 atoms): 41 to 46 s each on 16 vCPUs (AMD EPYC, Intel Xeon).", "rev-vdW-DF2 force constants of an adsorbate by finite differences in our DFT code (78 atoms): 416 s on 16 vCPUs (Intel Xeon)."]}